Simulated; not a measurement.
{"formula": "MnNb2O6", "space_group": "Pbcn", "property": "the electronic and static permittivities, Born charges and optical vibrations at Γ", "method": {"name": "the dielectric response, starting from the crystal as relaxed in r²SCAN+rVV10", "program": "our DFT code", "run_in": "r²SCAN+rVV10, with HSE06's ε∞", "as_run": ["Our DFT code calculated the vibrations at Γ and the Born charges in r²SCAN+rVV10, from the forces and the Berry phases with atoms moved, for the relaxed crystal, in its magnetic order. Perturbation theory here doesn't take that functional with spin, so the electronic permittivity is HSE06's, on the same structure. In our tests HSE06's electronic permittivity was 5% below the measured one in MnO, and 7 to 25% below PBEsol+U's in four oxides."], "by_quantity": ["birefringence: HSE06, on the structure from r²SCAN+rVV10, of the electrons alone, at long wavelengths; in size", "electronic permittivity: HSE06, on the structure from r²SCAN+rVV10", "refractive index: HSE06, on the structure from r²SCAN+rVV10, of the electrons alone, at long wavelengths"], "in_general": "Perturbation theory gives the electronic permittivity and, except in most magnets, the Born charges. Where it can't take the ground state's functional, another stands in. Harmonic vibrations give the ions' part. Against measurements, r²SCAN's electronic permittivity was typically 5% off (HSE06's 2%), at worst 31% high or 66% low, and the top frequency 3%. Across 120 crystals, r²SCAN's static permittivity was typically 4% off below 20, and 21% above. Our DFT code gives the electrons' response and force constants. A repeat uses VASP. Our own scripts take slopes where runs give only forces or Berry phases, impose symmetry and sum rules, find the modes, and apply Gonze and Lee's formulas."}, "notes": ["Our DFT code calculated the vibrations at Γ and the Born charges in r²SCAN+rVV10, from the forces and the Berry phases with atoms moved, for the relaxed crystal, in its magnetic order. Perturbation theory here doesn't take that functional with spin, so the electronic permittivity is HSE06's, on the same structure. In our tests HSE06's electronic permittivity was 5% below the measured one in MnO, and 7 to 25% below PBEsol+U's in four oxides."], "values": {"electronic_permittivity": "5.02 (in HSE06, on the structure from r²SCAN+rVV10)", "static_permittivity": 22.8, "refractive_index": "2.24 (in HSE06, on the structure from r²SCAN+rVV10)", "birefringence": "0.103 (in HSE06, on the structure from r²SCAN+rVV10)", "lowest_optical_vibration_at_Γ_in_cm⁻¹": "70 (in r²SCAN+rVV10)", "highest_vibration_at_Γ_without_the_longitudinal_shift_in_cm⁻¹": "838 (in r²SCAN+rVV10)", "highest_vibration_at_Γ_with_the_longitudinal_shift_in_cm⁻¹": 866}, "structure": {"cell": {"a": 14.349, "b": 5.737, "c": 5.057}, "sites": [["Mn", "4c", 0, 0.1754, 0.25], ["Nb", "8d", 0.1614, 0.3176, 0.7564], ["O", "8d", 0.0809, 0.1148, 0.9081], ["O", "8d", 0.097, 0.3988, 0.4361], ["O", "8d", 0.2442, 0.3751, 0.0847]], "relaxed_in": "r²SCAN+rVV10", "starting_structure": "a measured one from the Crystallography Open Database"}, "notes_on_the_results": {"notes": ["Electronic permittivity ε∞, with the ions held: 5.02 along a, 4.79 along b and 5.25 along c, with a mean of 5.02. Well below the gap and above the vibrations, the mean gives a refractive index of 2.240, and the birefringence is 0.103.", "Born charges in e, as means over directions: Mn +2.76 (principal values +2.56, +2.56 and +3.18), Nb +6.23 (principal values +5.18, +6.29 and +7.22), O1 −2.20 (principal values −3.91, −1.54 and −1.16), O2 −2.54 (principal values −4.22, −2.26 and −1.14), O3 −2.87 (principal values −5.10, −2.50 and −1.01).", "Static permittivity, with the ions free and the cell held: 18.1 along a, 19.6 along b and 30.7 along c, with a mean of 22.8. Of the 17.8 that the ions add to the mean, 3.38 comes from the vibration at 244 cm⁻¹ (kinetic energy 54% O, 23% Nb and 22% Mn), 2.02 from that at 256 cm⁻¹ (50% O and 47% Nb) and 1.80 from that at 221 cm⁻¹ (64% O and 31% Nb). The lowest vibration that adds 0.1 or more is at 131 cm⁻¹ (72% Nb and 24% Mn), and adds 0.28. The polar vibrations' mean frequency, weighted by what each adds and taken over inverse squares, is 242 cm⁻¹.", "Optical vibrations at Γ, without the longitudinal shift, run from 70 to 838 cm⁻¹, and number 105. The lowest one's kinetic energy is 71% Nb and 28% O, and the highest one's 83% O and 16% Nb. With the field that a long polar wave brings, the highest frequency in any direction is 866 cm⁻¹.", "For comparison, the crystal was relaxed again and calculated wholly in PBEsol, with a U of 3.9 eV on Mn, without dispersion forces. Its volume there is 1.6% larger. That gives a mean electronic permittivity of 5.62 and a static one of 23.9, with the lowest vibration at 66 cm⁻¹."]}, "run_times": {"this_calculation": ["Our DFT code, r²SCAN+rVV10 finite-difference Γ-point phonons with their ground state (36 atoms, 40 k-points, spin-polarised): 62 min on 16 vCPUs (AMD EPYC).", "Our DFT code, r²SCAN+rVV10 single point with Berry-phase polarisation, 28 runs (36 atoms, 60 k-points, spin-polarised): 2.8 to 9.4 min each on 16 vCPUs, summing to 2.2 h.", "Our DFT code, HSE06 single point (36 atoms, 12 k-points, spin-polarised): 71 s on 16 vCPUs (AMD EPYC).", "Our DFT code, HSE06 DFPT permittivity and Born charges with their ground state (36 atoms, 12 k-points, spin-polarised): 27 min on 32 vCPUs (Intel Xeon).", "Our DFT code, PBEsol+U single point (36 atoms, 24 k-points, spin-polarised): 83 s on 4 vCPUs (Intel Xeon).", "Our DFT code, PBEsol+U single point (36 atoms, 100 k-points, spin-polarised): 55 s on 16 vCPUs (Intel Xeon).", "Our DFT code, PBEsol+U relaxation (36 atoms, 24 k-points, spin-polarised, 6 steps): 18 s on 16 vCPUs (AMD EPYC).", "Our DFT code, PBEsol+U single point with band energies, 3 runs (36 atoms, 100 k-points, spin-polarised): from 46 s (bands at 14 k-points) to 1.7 min (bands at 48 k-points) on 16 vCPUs, summing to 3.3 min.", "Our DFT code, PBEsol+U DFPT Γ-point phonons, permittivity and Born charges with their ground state (36 atoms, 40 k-points, 160-point k-mesh for the field's response in a reduced basis, spin-polarised): 53 min on 16 vCPUs (AMD EPYC).", "Together these used 82 vCPU-hours."]}}